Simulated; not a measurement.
{"formula": "Rb2CuAsCl6", "space_group": "Fm-3m", "property": "relaxed structure and formation energy", "method": {"name": "r²SCAN+rVV10", "program": "dft"}, "notes": ["A learned potential took the relaxation's first steps, and DFT finished it. No distortion of lower symmetry was looked for, except any that an order of spins or orbitals brings, so the crystal may be unstable against one.", "The hull is built from a list of measured and predicted phases of these elements, in the same method. Most of those were relaxed by a learned potential and then loosely by DFT, which in a few left the potential's cell as it was.", "In our tests the cohesive energies of 22 transition metals missed by 0.4 eV per atom on average, and a compound carries its elements' errors in proportion.", "The formation energy is relative to bcc Rb, fcc Cu, grey As and Cl₂ molecules.", "Our list of phases has no other structure of this formula, so none was compared.", "r²SCAN binds monovalent Cu in halides too weakly against divalent Cu and the metal, by 0.3 to 0.5 eV for each Cu atom in our tests against measurement. So it makes the real CuCl, CuBr and CuI unstable, and halides with less Cu too stable.", "r²SCAN+rVV10 puts Cu's and Ag's filled d levels too high, so such a compound's gap is typically 1 to 2 eV too narrow, and can close."], "caution": "Some of these results are doubtful; see the notes after them.", "values": {"formation_energy_eV_per_atom": -1.435, "energy_above_hull_meV_per_atom": 18, "cohesive_energy_eV_per_atom": 3.11, "band_gap_eV": 0.63, "gap_is_direct": false, "least_direct_gap_eV": 1.78, "density_g_per_cm3": 3.53, "volume_Å3_per_atom": 24.54, "magnetic_order": "none", "dimensions_of_bonding": 3, "is_polar": false, "nearest_neighbours_Å": {"Cu–Cl": 2.46, "As–Cl": 2.51, "Rb–Cl": 3.51}, "neighbours": {"Rb": "12 Cl at 3.51 Å [RbCl₁₂ cuboctahedron]", "As": "6 Cl at 2.51 Å [AsCl₆ octahedron]", "Cu": "6 Cl at 2.46 Å [CuCl₆ octahedron]", "Cl": "1 Cu at 2.46 Å, 1 As at 2.51 Å (Cu–Cl–As 180°) and 4 Rb at 3.51 Å"}, "lowest_mixture_of_other_formulas": [{"formula": "Rb3As2Cl9", "space_group": "P-3m1", "share_of_atoms": 0.5, "formation_energy_eV_per_atom": -1.555, "structure_is_from": "OQMD"}, {"formula": "RbCuCl3", "space_group": "I4/mcm", "share_of_atoms": 0.393, "formation_energy_eV_per_atom": -1.451, "structure_is_from": "the Materials Project"}, {"formula": "CuAs2Cl", "space_group": "R3m", "share_of_atoms": 0.057, "formation_energy_eV_per_atom": -0.366, "structure_is_from": "our own calculations"}, {"formula": "Rb2CuCl4", "space_group": "Cmce", "share_of_atoms": 0.05, "formation_energy_eV_per_atom": -1.693, "structure_is_from": "the Materials Project"}], "energy_above_that_mixture_meV_per_atom": 18}, "structure": {"cell": {"a": 9.939}, "sites": [["Rb", "8c", 0.25, 0.25, 0.25], ["As", "4a", 0, 0, 0], ["Cu", "4b", 0.5, 0.5, 0.5], ["Cl", "24e", 0.2525, 0, 0]], "relaxed_in": "r²SCAN+rVV10", "before_relaxation": {"source": "a guess, made by putting other elements into a known structure and scaling its cell", "space_group": "Fm-3m", "cell": {"a": 10.107}, "sites": [["Rb", "8c", 0.25, 0.25, 0.25], ["As", "4a", 0, 0, 0], ["Cu", "4b", 0.5, 0.5, 0.5], ["Cl", "24e", 0.2604, 0, 0]]}}, "notes_on_the_results": {"notes": ["With a gap as narrow as this crystal's, r²SCAN+rVV10 can put the wrong valley lowest, as it does in Ge.", "Through its 6 Cl, As shares corners with 6 Cu. Through its 6 Cl, Cu shares corners with 6 As. That count leaves out Rb.", "No moments survive from a start with parallel spins.", "The band gap is indirect, from X to L. The least direct gap lies at a point near k = (0.69, 0.5, 0.31). Here k is in the reciprocal axes of the conventional cell."], "on_the_method": {"known_error": "On compounds with a large volume per atom in our tests, it missed measured formation enthalpies by 0.06 eV per atom and volumes by 1.7% on average. Its competing phases and elements may have used any of our builds. Put on one zero, their energies agreed within 0.13 meV per atom in nine of ten, but about one magnetic run in fifty ended in another state."}}, "run_times": {"relaxation_and_ground_state": ["The learned potential PET-MAD, first guess at the structure, which DFT may not use (10 atoms): 8 s on 4 vCPUs (AMD EPYC).", "r²SCAN+rVV10 single point, 2 runs (10 atoms): 10 s (4×4×4 k-mesh, spin-polarised) and 14 s (6×6×6 k-mesh) on 4 vCPUs (Intel Xeon).", "r²SCAN+rVV10 relaxation (10 atoms, 4×4×4 k-mesh, 5 steps): 10 s on 4 vCPUs (Intel Xeon).", "r²SCAN+rVV10 single point with band energies, 3 runs (10 atoms, 5×5×5 k-mesh): from 7 s (bands at 14 k-points) to 15 s (bands at 15 k-points) on 4 vCPUs (Intel Xeon), summing to 34 s.", "Together these used 5.1 vCPU-minutes."]}}